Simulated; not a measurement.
{"formula": "CaZn2As2", "space_group": "P-3m1", "property": "point defect", "of": {"defect": "Zn vacancy"}, "method": {"name": "HSE06 supercell at one k-point, with the atoms held where r²SCAN left them after a search in PBEsol, and corrected for its size", "program": "VASP 6.6.1, with our DFT code for the band gap and the permittivities, and pydefect 0.10.1 for the correction", "known_error": "This sort of defect wasn't checked systematically, but donors' levels deeper than 0.1 eV were 0.3 eV from measured ones on average, and anion vacancies' 0.5 eV."}, "notes": ["Charges from +2 to −2 were calculated, in a supercell of 50 atoms whose images lie 10.0 Å apart. There, at one mean-value k-point, away from Γ, VASP relaxed 21 defect structures with PBEsol, and then, with r²SCAN, the best at each charge that the defect held. A relaxation stops, often at its first step in the second functional, once it is predicted to gain under 4 meV more in the first or 8 meV in the second, and that gain is counted. One that runs out of steps may have up to 50 meV left. The size correction (after Kumagai and Oba) uses a static permittivity of 18 to 21 by axis.", "At a charge of 0 or above, the vacancy's holes can bond the anions around it in many ways. So further starting structures brought those anions together, or moved one towards the empty site. The most promising new structures, if any, were also relaxed in r²SCAN, and count where it finds them clearly lower. A still lower one isn't ruled out.", "A shallow level's depth isn't the hybrid's own, since the model takes its mass and permittivity from the study in r²SCAN."], "caution": "Some of these results are doubtful; see the notes after them.", "values": {"host_band_gap_eV": 1.28, "stable_charges": [0, -1, -2], "transition_levels": [{"charges": "0/-1", "above_valence_band_eV": 0.01, "below_conduction_band_eV": 1.27, "kind": "shallow acceptor"}, {"charges": "-1/-2", "above_valence_band_eV": 0.06, "below_conduction_band_eV": 1.22, "kind": "shallow acceptor"}]}, "structure": {"cell": {"a": 4.146, "c": 6.99}, "sites": [["Ca", "1a", 0, 0, 0], ["Zn", "2d", "1/3", "2/3", 0.3691], ["As", "2d", "1/3", "2/3", 0.7404]], "relaxed_in": "r²SCAN", "starting_structure": "a measured one from the Crystallography Open Database"}, "ground_state": {"method": "r²SCAN", "program": "our DFT code", "energy_above_hull_meV_per_atom": 0, "magnetic_order": "none"}, "notes_on_the_results": {"notes": ["VASP then ran HSE06 on two of the defect's structures and on the perfect cell, with the atoms held. Those are the states that were stable in r²SCAN or might become so, and the hybrid hasn't tested any other charge. The valence-band top is the perfect cell's highest level, moved by r²SCAN's step from its k-point to the true top, and the gap of 1.3 eV is HSE06's by our DFT code.", "As the Fermi level rises through the gap, the defect's charge goes from 0 to −1, then −2. (0/−1) is shallow: no deeper state of its hole was found, and a hydrogen-like model with a calculated band mass of 0.39 free-electron masses binds it by roughly 0.015 eV. (−1/−2) is shallow: no deeper state of its hole was found, and a hydrogen-like model with a calculated band mass of 0.39 free-electron masses binds it by roughly 0.059 eV. No positive state was found to be stable in the gap.", "Counting from the valence-band top, the study from r²SCAN's energies, in the same gap, has (0/−1) shallow, about 0.015 eV from the valence-band top by a hydrogen-like model; (−1/−2) shallow, about 0.059 eV from the valence-band top by a hydrogen-like model.", "At a charge of −2, its 4 nearest As (at first 2.51 to 2.60 Å away) move about 0.05 Å outwards, and its 3 nearest Zn (at first 3.01 Å away) move about 0.2 Å inwards.", "In HSE06 some of the charge is in a band at a charge of −1, so that state is left out.", "These further numbers aren't settled. A state at a charge of −1 isn't counted, since some of the charge is in a band. If it is counted, then by HSE06's own states, at −1 and −2, (−1/−2) lies 0.12 eV above the valence-band top. The energy of so spread a hole depends on the cell. At its one k-point, the perfect crystal's highest filled level lies 0.35 eV below the valence-band top, and the hole gains up to 0.13 eV by exchange with itself.", "The remaining notes are on the crystal's structure and ground state.", "At its size, the gap in r²SCAN is typically 20 to 40% too narrow, by our tests, and can be under half the real one."]}, "run_times": {"this_property": ["Our DFT code, r²SCAN single point (5 atoms, 144 k-points): 6 s on 4 vCPUs (AMD EPYC).", "Our DFT code, HSE06 single point with band energies (5 atoms, 196 k-points, bands at 1 k-point): 22 s on 16 vCPUs (AMD EPYC).", "Our DFT code, r²SCAN single point with band energies (5 atoms, 240 k-points, bands at 4 k-points): 5 s on 4 vCPUs (AMD EPYC).", "Our DFT code, r²SCAN DFPT Γ-point phonons, permittivity and Born charges with their ground state (5 atoms, 243 k-points, 1,125-point k-mesh for the density and further k-points of its own for the field's response): 39 s on 16 vCPUs (AMD EPYC).", "pydefect, finite-size charge corrections, 19 runs: 2 to 3 s each on 4 vCPUs, summing to 44 s.", "Its runs, timed or not, include those on the perfect crystal, and the semilocal search for the defect's structures."]}}